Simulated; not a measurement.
{"fragment": "Ir(acac)3", "formula": "IrC15H21O6", "abbreviations": {"acac": "acetylacetonate, C5H7O2"}, "face": "Ir(211)", "about": "Part of a network of reactions for the thermal atomic layer deposition of Ir on itself. The slab was cut from the crystal at rev-vdW-DF2's lattice (a = 3.859 Å), and is 8.5 Å thick, with its lowest 50% of atoms held. It has (111) terraces three atoms wide, between (100) steps. In rev-vdW-DF2's tests of this slab with Cl, CO and an adatom, a finer k-mesh than the energies' moved an energy of adsorption by up to 0.008 eV (0.4%), a wider cell (where the site was the same) by 0.009 eV (0.5%), and more held layers by 0.02 eV (1.2%), where the percentages are of those energies' mean size.", "method": "Plane-wave PAW DFT. rev-vdW-DF2 made the structures and vibrations, from starts that learned potentials proposed, and r²SCAN+rVV10, optB88-vdW and RPBE are single points on those structures. optB88-vdW is close kin to rev-vdW-DF2, so their agreement shows little, and RPBE has no dispersion, so it binds large fragments too weakly. A star marks what is adsorbed. Each fragment is alone in its cell on a clean face, where a film that grows is crowded and rough. Energies are electronic, with no zero-point energy unless they say so. The slab is Ir120, with its lowest 60 atoms held, in a cell of 1.82 nm² by 30 Å, with a dipole correction. Its k-mesh is 2×2 shifted for structures and 2×2 shifted for energies, which are extrapolated from a Gaussian smearing of 0.2 eV. Each energy had a search for lower electronic states. rev-vdW-DF2's also tested for a magnet, and the other methods have spin only where it found one. Free molecules and solids were relaxed in rev-vdW-DF2 too, in cells and meshes of their own, and each method has one cutoff for them and the slab. Atoms count as bonded within 1.22 times the sum of their covalent radii plus 0.1 Å, and hollows of different stacking aren't told apart. Wavenumbers are with the slab held still, so by the reduced mass the stretch of a bond to one of its atoms is too low, by up to about half where that atom is much the lighter.", "search": "The learned potential PET-MAD relaxed 112 starts, which were made by bringing the free molecule down onto the face, so a form that lies behind a barrier isn't among them. It then tried 96 changes to the lowest. Another learned potential relaxed 144 more starts. DFT relaxed 4 of the proposed structures. Its metal stayed off the slab. ", "known_errors": ["Against 9 binding energies of H, O and small molecules on Ru, Rh and Ir, derived from measurements, the mean absolute error was 0.33 eV (29% of the mean size) in rev-vdW-DF2, 0.49 (43%) in r²SCAN+rVV10, 0.33 (29%) in optB88-vdW and 0.29 (25%) in RPBE. In rev-vdW-DF2, all of them were too strong. RPBE's error is mostly that of NH₃ and two alkanes, which it binds too weakly or not at all. In rev-vdW-DF2, 7 differences between them of over 0.2 eV (0.61 on average) were 25% off, and 100% had the right sign. So rev-vdW-DF2 missed our pass mark (0.2 eV and 25%, with differences under 50% off and 85% right in sign). Trends between faces are barely tested. No measured case had a halogen, a precursor or a large ligand, or was on Mo or a compound.", "In all 26 whole reactions that were checked against tabulated enthalpies (of metal halides, carbonyls and RuO₄), all four methods put the way from the gaseous precursor to the film too far uphill, by a mean 1.6 to 1.9 eV a molecule (47% to 57% of the mean size). Their spread doesn't show this error, and how it's shared among the steps is unknown.", "A random 75 early fragments were searched again, about three times as hard and from another seed. In rev-vdW-DF2 that found a state over 0.1 eV lower (3% of a mean formation energy) in 6 of them, by at most 0.8 eV. The larger ones among them had had about 50 to 65 starts on PET-MAD, where later ones have 112."], "adsorption_energy_eV": {"reaction": "Ir(acac)3(g) → Ir(acac)3*", "rev-vdW-DF2": -3.22, "r²SCAN+rVV10": -3.99, "optB88-vdW": -3.32, "RPBE": -0.34, "range": "3.65 eV, 134% of their mean size (0.77 eV without RPBE)", "signs": "agree"}, "formation_energy_eV": {"reaction": "Ir(solid) + 15 CH4(g) + 6 H2O(g) → Ir(acac)3* + 25.5 H2(g)", "rev-vdW-DF2": 14.06, "r²SCAN+rVV10": 15.33, "optB88-vdW": 13.35, "RPBE": 19.88, "range": "6.53 eV, 42% of their mean size (1.98 eV without RPBE)", "signs": "agree"}, "desorption": {"about": "Whole, by detailed balance with an ideal gas, assuming that every collision sticks with no barrier, on 15 sites a nm². It may react sooner. The adsorbate's atoms vibrate harmonically on a rigid slab, with imaginary modes and those under 50 cm⁻¹ raised to that, which understates the entropy of what is loosely bound.", "°C": [200, 300, 400], "rev-vdW-DF2_zero_point_change_on_adsorbing_eV": -0.02, "free_energy_of_adsorption_at_10_Pa_eV": {"rev-vdW-DF2": [-1.53, -1.17, -0.81], "r²SCAN+rVV10": [-2.29, -1.93, -1.58], "optB88-vdW": [-1.63, -1.27, -0.91]}, "log10_rate_constant_per_s": {"rev-vdW-DF2": [-12.7, -6.7, -2.6], "r²SCAN+rVV10": [-20.8, -13.5, -8.3], "optB88-vdW": [-13.7, -7.6, -3.3], "range": [8.1, 6.8, 5.7]}, "unbound_at_this_structure_or_too_weakly_bound_for_a_rate_in": ["RPBE"]}, "in_rev-vdW-DF2": {"bonded": "C to 1 Ir (×3); O to 1 Ir", "bonds_to_the_slab_Å": {"C8–Ir(s)": [2.25], "C20–Ir(s)": [2.15], "O21–Ir(s)": [2.08], "C22–Ir(s)": [2.19]}, "own_bonds_Å": {"C2–C6": 1.5, "Ir1–O7": 2.01, "C6–O7": 1.27, "C6–C8": 1.45, "C8–C10": 1.45, "C10–C11": 1.5, "Ir1–O15": 2.01, "C10–O15": 1.28, "C16–C20": 1.5, "Ir1–O21": 2.04, "C20–O21": 1.41, "C20–C22": 1.45, "C22–C24": 1.45, "C24–C25": 1.5, "Ir1–O29": 2.02, "C24–O29": 1.27, "C30–C34": 1.5, "Ir1–O35": 2.01, "C34–O35": 1.29, "C34–C36": 1.4, "C36–C38": 1.4, "C38–C39": 1.5, "Ir1–O43": 2.01, "C38–O43": 1.29}, "bader_charge_e": 0.06, "bader_charges_e": {"Ir1": 1.57, "C2": 0.01, "C6": 0.77, "O7": -1.06, "C8": -0.13, "C10": 0.77, "C11": 0.01, "O15": -1.05, "C16": 0.03, "C20": 0.41, "O21": -0.98, "C22": -0.12, "C24": 0.79, "C25": 0.01, "O29": -1.04, "C30": 0.02, "C34": 0.73, "O35": -1.06, "C36": -0.05, "C38": 0.73, "C39": 0.03, "O43": -1.05}, "work_function_eV": {"clean": 5.53, "with_it": 3.88}, "d_band_centre_of_the_bonded_atoms_when_clean_eV": -1.91, "largest_move_of_a_slab_atom_Å": 0.11, "wavenumbers_cm-1": "16i 28 38 43 53 58 66 77 80 95 102 113 118 122 144 169 186 191 196 200 208 221 231 235 240 244 253 263 268 276 298 309 318 331 355 375 420 422 439 452 468 490 510 518 538 596 605 630 642 646 652 683 685 692 769 776 799 814 883 903 917 926 945 970 978 989 990 1004 1005 1007 1010 1014 1015 1018 1021 1089 1159 1186 1194 1221 1231 1265 1336 1338 1338 1342 1350 1352 1382 1389 1395 1398 1401 1402 1405 1411 1417 1421 1423 1426 1428 1431 1454 1462 1474 1498 1520 1529 2912 2914 2920 2930 2954 2954 2955 2972 2987 2993 2993 2997 3009 3013 3019 3025 3037 3047 3056 3057 3111", "poses_and_their_eV_above_it_on_the_structures_mesh": [["C to 1 Ir (×3); O to 1 Ir", 0.0], ["C to 1 Ir (×3); O to 1 Ir", 0.06], ["C to 1 Ir (×5); O to 1 Ir (×2)", 0.4]], "structure_Å": "Ir1 0.00 0.00 3.59; C2 -1.85 -3.60 2.42; H3 -1.54 -4.50 1.88; H4 -2.05 -3.88 3.47; H5 -2.77 -3.20 1.99; C6 -0.78 -2.55 2.45; O7 -1.18 -1.37 2.70; C8 0.61 -2.93 2.30; H9 0.77 -4.02 2.30; C10 1.74 -2.23 2.89; C11 3.11 -2.82 2.78; H12 3.10 -3.82 2.33; H13 3.73 -2.17 2.13; H14 3.58 -2.84 3.77; O15 1.66 -1.14 3.55; C16 2.08 2.92 2.15; H17 2.07 4.00 1.94; H18 2.85 2.45 1.52; H19 2.35 2.75 3.21; C20 0.74 2.30 1.89; O21 0.77 0.89 1.93; C22 -0.49 2.96 2.28; H23 -0.42 4.03 2.51; C24 -1.64 2.34 2.91; C25 -2.95 3.05 2.91; H26 -3.49 2.86 3.85; H27 -3.57 2.66 2.08; H28 -2.82 4.13 2.74; O29 -1.62 1.21 3.50; C30 1.91 2.52 6.46; H31 1.87 2.56 7.56; H32 2.95 2.39 6.14; H33 1.57 3.49 6.06; C34 1.06 1.42 5.90; O35 1.05 1.37 4.62; C36 0.37 0.55 6.77; H37 0.49 0.74 7.83; C38 -0.45 -0.53 6.42; C39 -1.09 -1.36 7.49; H40 -2.18 -1.37 7.34; H41 -0.75 -2.41 7.41; H42 -0.87 -0.99 8.50; O43 -0.72 -0.93 5.23; Ir(s) 0.75 -2.53 0.09; Ir(s) -0.31 2.87 0.10; Ir(s) 0.24 0.19 0.05"}, "run_times": ["a search for a fragment's poses with the learned potential PET-MAD (163 atoms): 3,095 s on 16 vCPUs (AMD EPYC).", "relaxations with a learned potential, and not DFT (163 atoms): 94 s on one shared H100.", "rev-vdW-DF2 relaxation of a slab, 5 runs (120 to 163 atoms): 117 to 9,270 s each on 16 vCPUs (AMD EPYC, Intel Xeon).", "rev-vdW-DF2 single point on a slab, with a search for lower electronic states, 3 runs (120 to 163 atoms): 68 to 1,901 s each on 16 vCPUs (AMD EPYC, Intel Xeon).", "r²SCAN+rVV10 single point on a slab, with a search for lower electronic states, 2 runs (120 to 163 atoms): 256 to 725 s each on 16 vCPUs (AMD EPYC).", "optB88-vdW single point on a slab, with a search for lower electronic states, 2 runs (120 to 163 atoms): 85 to 165 s each on 16 vCPUs (AMD EPYC, Intel Xeon).", "RPBE single point on a slab, with a search for lower electronic states, 2 runs (120 to 163 atoms): 68 to 155 s each on 16 vCPUs (AMD EPYC, Intel Xeon).", "rev-vdW-DF2 force constants of an adsorbate by finite differences in the DFT code, 8 runs (163 atoms): 1,462 to 4,836 s each on 16 vCPUs (AMD EPYC, Intel Xeon)."]}